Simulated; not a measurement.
{"film": "amorphous Ga–Zn oxide (Ga:Zn = 5:1)", "defect": "an oxygen vacancy", "method": "Plane-wave PAW DFT in VASP 6.6.1, with the potentials In_d, Ga_d_GW, Zn, O and H, at 450 eV, in a periodic amorphous cell of about 72 metal atoms, made self-consistent at the one k-point (¼, ¼, ¼). Each run begins with a rough one in PBEsol, which in a charged cell gives a BRMIX warning, as it starts from neutral atoms. Every run is a single point at a structure that r²SCAN relaxed in our DFT code, in a cell that a learned potential had quenched. A defect's structure is a minimum from a search about one site. It needn't be the lowest there, nor its charge the stable one. The cell has one defect for about 100 O, and a uniform background cancels any charge. Its O are matched to the perfect film's by the least movement, which also names any vacant site, and a distance from the defect is from the nearest of that site and its H. r²SCAN and LAK are meta-GGAs, and HSE06 is a screened hybrid. A hyperfine coupling, as ESR or ENDOR sees it, is between the cell's one unpaired electron and a nucleus, with the atoms at rest, scalar relativity and no spin–orbit coupling. It has an isotropic (Fermi contact) part and a dipolar one, and its principal values include both. The core's polarisation is included for O, and left out for the metals. The nuclear g-factors are 5.586 for ¹H, −0.758 for ¹⁷O, 1.231 for ¹¹⁵In, 1.344 for ⁶⁹Ga and 0.350 for ⁶⁷Zn, from PySCF's table. An atom's spin is that within its own sphere, so the atoms' spins add up to less than one, and H's small sphere holds only about 37% of a neutral H atom's. The spread is the share of the atoms over which the spin lies, by the participation ratio of their spins' sizes. The pattern's standard deviation is that in field of all the ESR lines together, resolved splittings included, from the couplings of all the cell's In, Ga and H, taken as those isotopes, over all directions, at a g of 2 and in a much greater field. It isn't one line's width, and where one nucleus gives most of it, ESR may see separate lines. In, Ga and Zn count as bonded to O within 2.65, 2.35 and 2.5 Å, and to H within 2.45, 2.2 and 2.25, and H to O within 1.3.", "film's_making": "The film is modelled by 8 cubic, periodic and stoichiometric cells of 174 atoms, with no surface and no hydrogen of their own. A learned potential cooled each from a melt, at 10 K/ps from 1,900 to 700 K, at no pressure. r²SCAN relaxed the cells to zero pressure, though a cube keeps a shear stress of about 1 GPa, and aged them: it put a vacancy (neutral, and +2) or a proton at each O, or a hydride beside each metal atom, relaxed, undid that and relaxed again, and kept any form that was over 0.04 eV lower with no O–O or metal–metal bond. A wider search can still find lower ones. A sputtered or ALD film isn't made so, and its structure may differ.", "known_errors": "Such a form is almost never the stable one, and many sites have none. Of about 2,100, 99% lay over the mean of the two neighbouring charges in HSE06, and a neutral H atom by 1.7 to 3.2 eV. In eight small radicals in r²SCAN, each element's largest principal values were on average within 3% of those of PySCF with all electrons. In another, whose spin lies in a p orbital of O, r²SCAN's isotropic part there was 50% too large, and HSE06's 4%. At a Zn with spin in its d shell, the core's term that is left out can exceed the isotropic coupling. In six defects' cells in r²SCAN, four k-points moved the largest isotropic coupling by at most 3%, though in three the gap closed, so a larger cell, which wasn't tried, might not hold the electron so. LAK's and HSE06's values are at r²SCAN's structure, and would differ at their own. No second code has repeated a film.", "lab_check": "Against the largest principal values at ten nuclei, of interstitial Zn in ZnSe, H in CaF₂, muonium in MgO and the radicals ZnH, GaO and InO, HSE06's median miss was 5%, with eight within 30%, which passes our bars of 15% and three quarters. r²SCAN's was 5%, and LAK's 6%. But the only Ga and In among them, in GaO and InO, were 46 and 68% too small in HSE06, 30 and 44% in r²SCAN, and 10 and 12% in LAK. We found no measured coupling of a vacancy, or in a film.", "series": "Hyperfine couplings: oxygen vacancies in amorphous Ga–Zn oxide (Ga:Zn = 5:1)", "cell": {"name": "cell 3, site 162", "atoms_with_no_defect": "Ga60 Zn12 O102", "side_Å": 12.83, "film's_density_g/cm³": 5.2}, "charge": "+1", "metals_about_the_vacant_site_in_the_perfect_film": "Ga3", "atoms_within_4_Å_of_the_defect_or_described_below,_by_their_numbers_in_this_cell,_xyz_in_Å": "the vacant site: 0.00 0.00 0.00; Ga 16: 1.13 1.16 1.06; Ga 23: -0.53 -1.89 0.62; O 96: 0.78 -1.98 -0.71; Ga 57: -1.74 -0.05 -1.41; O 148: -2.13 -1.13 0.01; O 161: 1.29 2.21 -0.64; O 165: 1.20 -0.21 2.42; O 126: -2.29 1.51 -0.57; Zn 66: 2.36 -1.01 -1.32; O 77: -0.73 1.19 -2.58; O 75: -0.26 2.41 1.71; Ga 2: -1.97 1.98 1.16; Ga 0: 1.05 1.78 -2.39; O 122: -1.31 -1.88 2.31; O 113: -2.10 0.70 2.49; O 104: 3.50 -0.39 0.16; O 102: 2.22 0.36 -2.72; Ga 52: -2.95 -0.87 1.84; O 91: -1.97 -0.94 -2.96; O 162: 2.52 2.32 1.53; O 159: -0.62 -3.79 0.55; Zn 71: -0.04 -1.39 3.66; Ga 22: 2.59 -0.09 3.64; Ga 50: 0.75 -3.67 -1.57", "about_this_form": ["In r²SCAN this form's highest filled level lies over the conduction edge or within 0.6 eV of it, so in a larger cell the band may take its electrons."], "electrons": "one more than O²⁻, OH⁻, H⁻ and H₂ need", "spin's_spread": {"r²SCAN": 0.059, "LAK": 0.058, "HSE06": 0.048}, "atom_with_the_most_spin_in_its_sphere": {"r²SCAN": "Ga 16", "LAK": "Ga 16", "HSE06": "Ga 16"}, "nuclei,_which_are_any_H_and_the_atoms_with_the_most_spin_or_contact_density": [{"nucleus": "⁶⁹Ga of atom 16", "neighbours": "O at 1.87, 1.93, 1.97 and 2.01 Å; nearest metal Ga at 2.96 Å", "from_the_defect_Å": 1.94, "in_the_perfect_film": "O at 1.87, 1.89, 1.95, 1.96 and 2.05 Å; nearest metal Ga at 2.98 Å", "moved_from_there_Å": 0.08, "spin_in_s,_p_and_d": {"r²SCAN": "0.093 0.056 0.007", "LAK": "0.094 0.054 0.007", "HSE06": "0.097 0.057 0.010"}, "isotropic_coupling_MHz": {"r²SCAN": 1841, "LAK": 1889, "HSE06": 1896}, "principal_values_MHz": {"r²SCAN": [1804, 1805, 1912], "LAK": [1848, 1851, 1968], "HSE06": [1858, 1859, 1971]}}, {"nucleus": "¹⁷O of atom 165", "neighbours_(and_how_many_O_each_metal_has)": "Ga at 1.86 Å (4 O), Ga at 1.93 Å (4 O), Zn at 2.11 Å (4 O)", "from_the_defect_Å": 2.71, "in_the_perfect_film": "Ga at 1.83 Å (4 O), Ga at 1.95 Å (5 O), Zn at 2.07 Å (4 O)", "moved_from_there_Å": 0.1, "spin_in_s,_p_and_d": {"r²SCAN": "0.015 0.044 0.000", "LAK": "0.015 0.049 0.000", "HSE06": "0.016 0.043 0.000"}, "isotropic_coupling_MHz": {"r²SCAN": -138, "LAK": -139, "HSE06": -146}, "principal_values_MHz": {"r²SCAN": [-130, -130, -156], "LAK": [-130, -130, -156], "HSE06": [-137, -137, -164]}}, {"nucleus": "¹⁷O of atom 161", "neighbours_(and_how_many_O_each_metal_has)": "Ga at 1.82 Å (4 O), Ga at 1.97 Å (6 O), Ga at 2.01 Å (4 O)", "from_the_defect_Å": 2.64, "in_the_perfect_film": "Ga at 1.80 Å (4 O), Ga at 1.91 Å (6 O), Ga at 2.05 Å (5 O)", "moved_from_there_Å": 0.1, "spin_in_s,_p_and_d": {"r²SCAN": "0.010 0.043 0.000", "LAK": "0.010 0.047 0.000", "HSE06": "0.010 0.043 0.000"}, "isotropic_coupling_MHz": {"r²SCAN": -90, "LAK": -91, "HSE06": -94}, "principal_values_MHz": {"r²SCAN": [-81, -81, -107], "LAK": [-82, -83, -109], "HSE06": [-85, -85, -112]}}, {"nucleus": "⁶⁹Ga of atom 23", "neighbours": "O at 1.86, 1.87, 1.88 and 1.90 Å; nearest metal Ga at 2.90 Å", "from_the_defect_Å": 2.06, "in_the_perfect_film": "O at 1.88, 1.91, 1.95, 1.96 and 1.98 Å; nearest metal Ga at 2.71 Å", "moved_from_there_Å": 0.15, "spin_in_s,_p_and_d": {"r²SCAN": "0.012 0.009 0.004", "LAK": "0.010 0.007 0.005", "HSE06": "0.012 0.010 0.005"}, "isotropic_coupling_MHz": {"r²SCAN": 241, "LAK": 219, "HSE06": 223}, "principal_values_MHz": {"r²SCAN": [232, 235, 258], "LAK": [208, 211, 237], "HSE06": [212, 215, 241]}}, {"nucleus": "⁶⁹Ga of atom 22", "neighbours": "O at 1.81, 1.86, 1.88 and 1.93 Å; nearest metal Zn at 2.93 Å", "from_the_defect_Å": 4.47, "in_the_perfect_film": "O at 1.81, 1.83, 1.88 and 1.93 Å; nearest metal Zn at 2.93 Å", "moved_from_there_Å": 0.02, "spin_in_s,_p_and_d": {"r²SCAN": "0.008 0.005 0.001", "LAK": "0.008 0.005 0.001", "HSE06": "0.007 0.005 0.001"}, "isotropic_coupling_MHz": {"r²SCAN": 159, "LAK": 149, "HSE06": 146}, "principal_values_MHz": {"r²SCAN": [156, 156, 167], "LAK": [145, 145, 157], "HSE06": [142, 142, 153]}}, {"nucleus": "⁶⁹Ga of atom 50", "neighbours": "O at 1.86, 1.88, 1.89 and 1.90 Å; nearest metal Ga at 2.95 Å", "from_the_defect_Å": 4.06, "in_the_perfect_film": "O at 1.83, 1.85, 1.87 and 1.90 Å; nearest metal Ga at 2.96 Å", "moved_from_there_Å": 0.15, "spin_in_s,_p_and_d": {"r²SCAN": "0.007 0.004 0.001", "LAK": "0.007 0.004 0.001", "HSE06": "0.007 0.004 0.001"}, "isotropic_coupling_MHz": {"r²SCAN": 147, "LAK": 136, "HSE06": 129}, "principal_values_MHz": {"r²SCAN": [144, 144, 152], "LAK": [133, 133, 142], "HSE06": [126, 126, 134]}}], "ESR_pattern's_standard_deviation_mT": {"whole": {"r²SCAN": 75.1, "LAK": 76.7, "HSE06": 76.9}, "without_the_nucleus_that_adds_most": {"r²SCAN": 15.1, "LAK": 13.6, "HSE06": 13.5}}, "run_times": ["r²SCAN single point with spin, and hyperfine couplings, in VASP (173 atoms): 2,068 s on 16 vCPUs (AMD EPYC).", "LAK single point with spin, and hyperfine couplings, in VASP (173 atoms): 2,269 s on 16 vCPUs (AMD EPYC).", "HSE06 single point with spin, and hyperfine couplings, in VASP (173 atoms): 4,840 s on 32 vCPUs (AMD EPYC)."]}